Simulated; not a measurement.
{"material": "amorphous C₅₃Si₂₅H₂₂ at 2.412 g/cm³", "family": "covalent amorphous films", "design": {"base": "C", "second": "H", "second_percent": 22, "third": "Si", "third_percent": 25, "fourth": null, "fourth_percent": 0, "packing": 95}, "nominal_atomic_percent": {"C": 53.0, "H": 22.0, "Si": 25.0}, "method": "One cell of this glass, which learned potentials quenched from the melt and DFT then relaxed. One cell's values scatter about the glass's. Springs hindered gas molecules from forming while it was hot, and where there is Si they also hinder any O from bonding to C or H. The density is an input. So fast a quench leaves far more dangling bonds than a real film has, and the composition may really crystallise or unmix. VASP then calculated the cells in r²SCAN+rVV10 at one k-point, without spin. A cell counts as relaxed if no force is over 0.15 eV/Å. A learned potential proposes how the ions follow a strain or a field, and directions in which it slides are pinned. That can leave one cell's modulus a fifth too high. The moduli are Voigt's averages, an upper bound. Neighbours are counted within 0.4 Å of the sum of their covalent radii but not across four-membered rings, and their means are over the atoms other than hydrogen. The mean bond length averages each kind of bond's median, and leaves out bonds to hydrogen. The formation energy is from the elements' crystals and molecules, whose runs had their own cutoff and k-meshes, with no correction. The electrons' responses are plain r²SCAN's. The spectrum is of independent electrons on a finer mesh, with the empty bands raised by HSE06's shift. The index is at 633 nm, from ε∞ in a finite field, with that spectrum's dispersion. A defect's absorption can pull a cell's index below √ε∞.", "check_against_measurements": {"summary": "Against measurements on deposited films, at their measured densities, this method's mean error, and its root-mean-square error in a change, were: Young's modulus 15% high and 31% (9 cases, and 4 with no value); index 31% high and 76% (10 cases, and 7 with no value); dielectric constant κ 4% low and 23% (13 cases, and 1 with no value). Over amorphous materials of all sorts, they were 1% high and 2% for 50 bond lengths, and 1% high and 13% for 53 coordination numbers. The index did no better than predicting no change. No formation energy or thermal conductivity was compared.", "properties": {"Young's modulus": {"bar": "missed, with an error in a change of 31%, against a bar of 22% and 143% for predicting no change", "least_change_taken_as_resolved": "37%"}, "dielectric constant κ": {"bar": "missed, with an error in a change of 23%, against a bar of 15% and 40% for predicting no change", "least_change_taken_as_resolved": "27%"}, "mean bond length": {"bar": "missed, with an error in a change of 2.7% among films, against a bar of 2% and 22% for predicting no change", "least_change_taken_as_resolved": "4%"}, "mean coordination number": {"bar": "missed, with an error in a change of 13% (15% among films), against a bar of 10% and 69% for predicting no change", "least_change_taken_as_resolved": "17%"}}, "failed": {"refractive index": "an error in a change of 76%, against a bar of 3.5% and 18% for predicting no change"}}, "atoms_in_the_cell": {"C": 63, "H": 26, "Si": 30}, "density_g_per_cm3": 2.412, "youngs_modulus_gpa": 223.917, "mean_coordination": 3.892, "mean_bond_length_angstrom": 1.805, "formation_energy_ev_per_atom": 0.223, "pressure_gpa": -2.512, "bulk_modulus_gpa": 114.435, "shear_modulus_gpa": 95.375, "electronic_dielectric_constant": 6.978, "hse06_gap_between_levels_at_gamma_ev": 1.015, "failures": [], "structure_from_the_learned_potential": {"cubic_cell_side_angstrom": 10.382, "positions_angstrom": {"C": [[3.611, 9.661, 3.546], [3.643, 3.614, 6.081], [8.366, 2.586, 4.658], [9.206, 2.074, 6.923], [5.008, 9.918, 8.27], [2.98, 5.549, 1.0], [7.038, 1.245, 7.282], [0.493, 9.15, 6.43], [7.487, 0.556, 6.051], [2.286, 9.091, 9.137], [8.043, 3.506, 1.641], [9.079, 6.522, 5.954], [6.387, 8.288, 5.087], [6.32, 0.662, 3.171], [1.013, 7.543, 1.054], [3.151, 1.523, 9.458], [7.763, 10.225, 7.416], [5.832, 2.578, 0.531], [1.349, 3.61, 0.298], [2.515, 5.389, 2.436], [10.06, 6.804, 0.726], [8.704, 1.401, 5.603], [10.144, 1.35, 7.822], [7.686, 2.655, 9.195], [8.076, 3.833, 5.514], [4.46, 6.065, 5.278], [2.488, 1.464, 5.513], [8.059, 6.792, 8.833], [0.09, 4.02, 0.724], [7.423, 3.671, 6.822], [6.479, 1.8, 9.747], [6.772, 3.826, 0.75], [6.021, 4.667, 8.77], [1.499, 6.48, 5.259], [3.619, 2.408, 5.145], [3.634, 8.172, 3.367], [2.765, 4.266, 0.157], [9.299, 2.9, 0.875], [1.184, 0.568, 1.174], [3.49, 1.885, 7.936], [6.271, 7.757, 6.607], [9.67, 5.285, 0.859], [3.458, 1.741, 2.11], [4.594, 9.431, 0.856], [0.711, 6.682, 8.298], [9.822, 9.263, 9.461], [1.963, 1.228, 2.406], [4.56, 6.022, 0.985], [3.459, 3.284, 7.497], [10.122, 1.843, 9.204], [0.942, 9.335, 4.863], [6.51, 4.699, 7.249], [3.88, 6.386, 8.421], [9.042, 2.381, 9.849], [5.66, 3.764, 3.551], [2.841, 4.517, 3.395], [8.706, 4.891, 2.029], [2.352, 6.951, 0.563], [2.944, 0.826, 6.856], [7.167, 4.083, 9.635], [6.829, 7.569, 9.407], [3.329, 8.496, 6.328], [7.87, 2.491, 7.612]], "H": [[9.309, 4.799, 2.94], [0.19, 4.261, 4.869], [4.548, 1.85, 5.353], [5.629, 9.244, 0.555], [0.138, 9.034, 4.183], [7.966, 5.68, 2.219], [7.063, 8.012, 10.381], [1.366, 2.131, 2.606], [7.585, 4.615, 4.921], [0.839, 6.242, 4.419], [1.576, 2.067, 5.645], [5.952, 1.944, 1.407], [9.482, 0.783, 5.151], [9.297, 2.798, 4.113], [6.864, 0.835, 10.107], [7.387, 8.062, 4.701], [1.056, 7.783, 2.125], [7.082, 0.058, 2.648], [9.793, 2.951, 6.648], [9.704, 2.089, 1.475], [5.99, 6.407, 3.026], [0.138, 0.587, 1.499], [0.77, 1.428, 7.418], [8.86, 6.862, 4.935], [9.298, 7.328, 1.319], [1.883, 6.217, 2.724]], "Si": [[0.948, 9.321, 0.086], [2.822, 5.169, 5.132], [6.178, 10.195, 4.929], [0.274, 4.831, 8.133], [4.358, 10.027, 6.444], [3.899, 3.031, 3.405], [1.35, 1.814, 10.142], [3.769, 10.02, 9.626], [3.875, 2.632, 0.478], [5.47, 1.278, 8.251], [3.685, 4.551, 8.786], [5.128, 7.283, 4.112], [6.522, 8.922, 8.051], [2.128, 0.243, 4.09], [2.348, 7.232, 9.091], [0.345, 7.251, 6.572], [7.094, 2.514, 3.24], [5.324, 4.52, 5.584], [2.093, 9.533, 7.343], [2.389, 8.044, 4.803], [4.588, 0.234, 2.363], [9.705, 4.766, 5.966], [9.704, 7.503, 9.362], [7.57, 6.487, 7.059], [8.712, 5.129, 9.49], [3.831, 7.776, 1.471], [9.599, 9.961, 7.817], [4.46, 7.133, 6.798], [5.746, 4.964, 1.996], [5.378, 6.285, 9.573]]}}, "structure_relaxed_by_dft": {"cubic_cell_side_angstrom": 10.382, "positions_angstrom": {"C": [[3.703, 9.687, 3.618], [3.686, 3.598, 6.102], [8.419, 2.571, 4.64], [9.249, 2.058, 6.921], [5.005, 9.912, 8.27], [2.932, 5.548, 1.004], [7.077, 1.234, 7.26], [0.5, 9.177, 6.416], [7.528, 0.546, 6.023], [2.266, 9.145, 9.153], [8.037, 3.511, 1.641], [9.112, 6.514, 5.957], [6.387, 8.275, 5.092], [6.341, 0.682, 3.167], [0.986, 7.559, 1.082], [3.156, 1.535, 9.464], [7.776, 10.198, 7.394], [5.828, 2.64, 0.504], [1.314, 3.591, 0.419], [2.475, 5.381, 2.444], [10.03, 6.822, 0.751], [8.754, 1.381, 5.593], [10.18, 1.345, 7.838], [7.725, 2.654, 9.182], [8.145, 3.827, 5.491], [4.504, 6.042, 5.27], [2.518, 1.47, 5.519], [8.056, 6.78, 8.824], [0.063, 4.008, 0.787], [7.455, 3.638, 6.778], [6.483, 1.829, 9.741], [6.797, 3.854, 0.723], [6.162, 4.658, 8.682], [1.538, 6.492, 5.281], [3.662, 2.401, 5.142], [3.658, 8.161, 3.326], [2.667, 4.264, 0.169], [9.289, 2.896, 0.895], [1.188, 0.553, 1.215], [3.532, 1.878, 7.949], [6.259, 7.725, 6.604], [9.643, 5.286, 0.883], [3.473, 1.759, 2.09], [4.596, 9.435, 0.855], [0.671, 6.798, 8.303], [9.758, 9.312, 9.531], [1.978, 1.246, 2.427], [4.507, 5.975, 0.96], [3.499, 3.272, 7.519], [10.136, 1.841, 9.219], [0.956, 9.357, 4.832], [6.537, 4.646, 7.246], [3.739, 6.303, 8.385], [9.059, 2.362, 9.861], [5.688, 3.77, 3.544], [2.843, 4.514, 3.397], [8.675, 4.891, 2.052], [2.316, 6.966, 0.568], [2.986, 0.831, 6.847], [7.232, 4.076, 9.592], [6.756, 7.481, 9.388], [3.338, 8.494, 6.327], [7.914, 2.473, 7.6]], "H": [[9.264, 4.82, 2.981], [0.253, 4.279, 4.83], [4.593, 1.821, 5.307], [5.625, 9.239, 0.525], [0.139, 9.072, 4.154], [7.916, 5.678, 2.222], [6.94, 7.875, 0.016], [1.381, 2.156, 2.611], [7.665, 4.625, 4.898], [0.87, 6.224, 4.449], [1.603, 2.084, 5.646], [5.911, 2.017, 1.398], [9.541, 0.767, 5.142], [9.348, 2.77, 4.08], [6.849, 0.87, 10.146], [7.389, 8.05, 4.701], [1.043, 7.789, 2.16], [7.115, 0.064, 2.666], [9.833, 2.938, 6.634], [9.685, 2.094, 1.523], [6.018, 6.455, 3.003], [0.132, 0.571, 1.533], [0.816, 1.41, 7.444], [8.89, 6.817, 4.923], [9.263, 7.332, 1.357], [1.811, 6.19, 2.736]], "Si": [[0.928, 9.337, 0.117], [2.856, 5.173, 5.139], [6.163, 10.2, 4.937], [0.386, 4.926, 8.153], [4.379, 10.011, 6.439], [3.925, 3.034, 3.397], [1.34, 1.802, 10.194], [3.771, 10.044, 9.637], [3.857, 2.676, 0.443], [5.51, 1.269, 8.242], [2.829, 4.607, 8.632], [5.132, 7.287, 4.109], [6.507, 8.902, 8.057], [2.175, 0.256, 4.083], [2.313, 7.304, 9.108], [0.359, 7.31, 6.564], [7.115, 2.508, 3.23], [5.368, 4.491, 5.609], [2.102, 9.548, 7.341], [2.414, 8.074, 4.771], [4.605, 0.235, 2.367], [9.785, 4.761, 5.959], [9.668, 7.553, 9.385], [7.591, 6.494, 7.05], [8.77, 5.143, 9.506], [3.815, 7.776, 1.442], [9.608, 9.966, 7.841], [4.418, 7.091, 6.801], [5.73, 4.947, 1.979], [5.269, 6.109, 9.486]]}}, "run_times": ["melt and quenches on learned NEPs in LAMMPS, and an anneal on PET-MAD-S 1.6, 6 runs (117 to 119 atoms): 5,801 to 10,170 s each on 4 vCPUs (AMD EPYC).", "r²SCAN+rVV10 relaxation in VASP, 6 runs (117 to 119 atoms): 528 to 977 s each on 16 vCPUs (AMD EPYC).", "r²SCAN response to a field in VASP (119 atoms): 1,645 s on 16 vCPUs (AMD EPYC).", "r²SCAN+rVV10 force constants in VASP (119 atoms): 988 s on 16 vCPUs (AMD EPYC).", "r²SCAN+rVV10 elastic constants in VASP, 6 runs (117 to 119 atoms): 716 to 954 s each on 16 vCPUs (AMD EPYC, Intel Xeon).", "HSE06 levels in VASP, 4 runs (117 to 119 atoms): 97 to 645 s each on 16 vCPUs (AMD EPYC, Intel Xeon).", "r²SCAN optical spectrum in VASP, 4 runs (117 to 119 atoms): 508 to 838 s each on 16 vCPUs (AMD EPYC, Intel Xeon).", "r²SCAN response to a field in VASP, with no result, 3 runs: 46 to 73 s each on 16 vCPUs (AMD EPYC, Intel Xeon)."]}